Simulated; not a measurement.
{"formula": "RbNaInI3", "space_group": "P2_1/m", "property": "relaxed structure and formation energy", "method": {"name": "r²SCAN+rVV10", "program": "our DFT code"}, "notes": ["A learned potential took the relaxation's first steps, and DFT finished it. No distortion of lower symmetry was looked for, except any that an order of spins or orbitals brings, so the crystal may be unstable against one.", "The values with spin–orbit coupling rest on a further run, with no atom moved. All the others leave it out. In our tests on six compounds, our DFT code and VASP differed by 0.01 eV per atom on average in the coupling's effect on the formation energy.", "The hull is built from a list of measured and predicted phases of these elements, in the same method. Most of those were relaxed by a learned potential and then loosely by DFT, which in a few left the potential's cell as it was.", "A label such as I1 counts that element's sites, in the structure's order.", "The formation energy is relative to bcc Rb, bcc Na, fcc In and solid I₂.", "Our list of phases has no other structure of this formula, so none was compared.", "The gap of a halide in r²SCAN+rVV10 is typically 25 to 35% too narrow, by our tests."], "caution": "Some of these results are doubtful; see the notes after them.", "structure": {"cell": {"a": 9.626, "b": 4.932, "c": 11.602, "beta": 114.39}, "sites": [["Rb", "2e", 0.1861, 0.25, 0.2545], ["Na", "2e", 0.1783, 0.25, 0.6426], ["In", "2e", 0.6116, 0.25, 0.0241], ["I", "2e", 0.1408, 0.25, 0.9108], ["I", "2e", 0.5433, 0.25, 0.7499], ["I", "2e", 0.8192, 0.25, 0.5144]], "relaxed_in": "r²SCAN+rVV10", "before_relaxation": {"source": "a calculated one from the Alexandria database", "space_group": "P2_1/m", "cell": {"a": 9.682, "b": 5.232, "c": 11.383, "beta": 109.23}, "sites": [["Rb", "2e", 0.2127, 0.25, 0.2415], ["Na", "2e", 0.1531, 0.25, 0.6305], ["In", "2e", 0.6732, 0.25, 0.1159], ["I", "2e", 0.0934, 0.25, 0.8846], ["I", "2e", 0.5323, 0.25, 0.8097], ["I", "2e", 0.8003, 0.25, 0.4973]]}}, "values": {"formation_energy_eV_per_atom": -1.169, "energy_above_hull_meV_per_atom": 65, "cohesive_energy_eV_per_atom": 2.66, "band_gap_eV": 2.14, "gap_is_direct": false, "least_direct_gap_eV": 2.21, "density_g_per_cm3": 4.0, "volume_Å3_per_atom": 41.8, "magnetic_order": "none", "formation_energy_with_spin_orbit_eV_per_atom": -1.156, "band_gap_with_spin_orbit_eV": 2.1, "least_direct_gap_with_spin_orbit_eV": 2.17, "dimensions_of_bonding": 3, "is_polar": false, "nearest_neighbours_Å": {"In–I": 2.97, "Na–I": 3.07, "Rb–I": 3.6}, "neighbours": {"Rb": "7 I (2 at 3.60, 2 at 3.66 and 3 at 3.83 Å)", "Na": "5 I at 3.07 to 3.28 Å [NaI₅ trigonal bipyramid]", "In": "3 I (1 at 2.97 and 2 at 3.29 Å) and 2 In at 3.16 Å [InI₃, with angles of 94 and 97°]", "I1": "1 Na at 3.28 Å, 2 In at 3.29 Å and 3 Rb at 3.83 Å", "I2": "1 In at 2.97 Å, 1 Na at 3.21 Å and 2 Rb at 3.60 Å", "I3": "3 Na (2 at 3.07 and 1 at 3.15 Å) and 2 Rb at 3.66 Å"}, "lowest_mixture_of_other_formulas": [{"formula": "InI", "space_group": "Cmcm", "share_of_atoms": 0.333, "formation_energy_eV_per_atom": -0.522, "structure_is_from": "the Materials Project"}, {"formula": "NaI", "space_group": "Fm-3m", "share_of_atoms": 0.333, "formation_energy_eV_per_atom": -1.472, "structure_is_from": "the Materials Project"}, {"formula": "RbI", "space_group": "Fm-3m", "share_of_atoms": 0.333, "formation_energy_eV_per_atom": -1.71, "structure_is_from": "the Materials Project"}], "energy_above_that_mixture_meV_per_atom": 65}, "notes_on_the_results": {"notes": ["The crystal's relaxation moved far from the starting structure.", "Through its 5 I, Na shares edges with 2 Na, and corners with 2 Na (Na–I–Na 107°) and 3 In. Through its 3 I, In shares corners with 3 Na and 2 In (In–I–In 97°). That count leaves out Rb.", "No moments survive from a start with parallel spins.", "The band gap is indirect, from Γ to a point near k = (0.48, 0.16, −0.05). The least direct gap lies at a point near k = (0.53, 0.14, −0.38). Here k is in the reciprocal axes of the conventional cell."], "on_the_method": {"known_error": "On compounds with a large volume per atom in our tests, it missed measured formation enthalpies by 0.06 eV per atom and volumes by 1.7% on average. Its competing phases and elements may have used any of our builds. Put on one zero, their energies agreed within 0.13 meV per atom in nine of ten, but about one magnetic run in fifty ended in another state."}}, "run_times": {"relaxation_and_ground_state": ["The learned potential PET-MAD, first guess at the structure, which DFT may not use (12 atoms): 14 s on 4 vCPUs (AMD EPYC).", "Our DFT code, r²SCAN+rVV10 single point, 2 runs (12 atoms): 8 s (12 k-points) and 19 s (24 k-points, spin-polarised) on 4 vCPUs (Intel Xeon).", "Our DFT code, r²SCAN+rVV10 relaxation, 2 runs (12 atoms): 37 s (96 k-points, 2 steps) and 46 s (24 k-points, 20 steps) on 16 vCPUs (Intel Xeon).", "Our DFT code, r²SCAN+rVV10 single point with band energies, 2 runs (12 atoms, 24 k-points): 21 s (bands at 58 k-points) and 22 s (bands at 56 k-points) on 16 vCPUs (Intel Xeon).", "Our DFT code, r²SCAN+rVV10 single point with band energies (12 atoms, 24 k-points, bands at 15 k-points): 28 s on 4 vCPUs (Intel Xeon).", "Our DFT code, r²SCAN+rVV10+SOC single point with band energies (12 atoms, 12 k-points, bands at 15 k-points): 16 s on 16 vCPUs (Intel Xeon).", "Together these used 42 vCPU-minutes."]}}